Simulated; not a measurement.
{"formula": "Re2Sb4O13", "space_group": "P-1", "property": "orbital make-up of the electronic states", "method": {"name": "r²SCAN+rVV10, with Löwdin's projections of the states", "program": "our DFT code", "known_error": "In our tests on 61 crystals, our DFT code and VASP agreed within 0.05 eV on a centre and 1 point on a share nine times in ten, but another choice of orbitals often changes a share by 10 to 60% of itself, and typically moves a centre by 0.1 eV, or by 0.3 for an early metal's d and 0.7 for a metal's p."}, "notes": ["Our DFT code projects the states on free atoms' orbitals, made orthogonal by Löwdin's method, and our own script averages over energy, so counts and shares are approximate.", "A shell's centre is the mean energy of the middle 80% of its filled states, over all its element's atoms, and its marks are the means around their 10% and 90% points. Its count includes its share of the bonds, so a formally empty shell has one too.", "What a shell has below the lowest energy that is counted, as in the 2s bands of N, O and F, is left out, so its count can be short.", "Energies are from the valence-band top, and states are counted down to −12 eV, or −17 for Sb 5s. A shell may have gaps between its marks, so its centre is a mean and needn't be a level. Weight in a distant band can pull a mark far out, and the centre too.", "The shares of the highest filled and the lowest empty state are means over any states that are degenerate with them. Those within 0.3 eV can differ, since a flatter band nearby can outweigh that state.", "The rest of the states lies in shells that aren't named, such as most elements' outer s, or in no orbital, as between the atoms. Most metals' empty p shells aren't projected on, so their neighbours' counts and shares take in part of that weight.", "These states are calculated without spin–orbit coupling, which would split Re 5d and Sb 5p.", "The remaining notes are on the crystal's structure and ground state.", "The gap in r²SCAN+rVV10 is typically 20 to 30% too narrow, by our tests."], "values": {"filled_shells": {"Re 5d": {"electrons_per_atom": 3.9, "centre_eV": -5.4, "lower_mark_eV": -6.1, "upper_mark_eV": -4.2}, "Sb 5s": {"electrons_per_atom": 1.6, "centre_eV": -5.67, "lower_mark_eV": -9.4, "upper_mark_eV": -0.5}, "Sb 5p": {"electrons_per_atom": 1.4, "centre_eV": -3.44, "lower_mark_eV": -6.1, "upper_mark_eV": -0.5}, "O 2p": {"electrons_per_atom": 4.8, "centre_eV": -3.19, "lower_mark_eV": -6.2, "upper_mark_eV": -1.3}}, "shares_within_0.3_eV_of_the_valence_band_top_percent": {"O 2p": 55, "Sb 5s": 23, "Sb 5p": 18, "Re 5d": 1, "the rest": 3}, "shares_within_0.3_eV_of_the_conduction_band_bottom_percent": {"Re 5d": 45, "O 2p": 39, "Sb 5p": 11, "the rest": 5}, "shares_of_the_highest_filled_state_percent": {"O 2p": 54, "Sb 5s": 25, "Sb 5p": 19, "the rest": 2}, "shares_of_the_lowest_empty_state_percent": {"Re 5d": 43, "O 2p": 34, "Sb 5p": 16, "the rest": 7}}, "structure": {"cell": {"a": 7.693, "b": 9.247, "c": 9.848, "alpha": 73.16, "beta": 69.16, "gamma": 66.43}, "sites": [["Re", "2i", 0.1587, 0.1706, 0.1332], ["Re", "2i", 0.3166, 0.0415, 0.7242], ["Sb", "2i", 0.2066, 0.7703, 0.4583], ["Sb", "2i", 0.2123, 0.3915, 0.3946], ["Sb", "2i", 0.3026, 0.6559, 0.0683], ["Sb", "2i", 0.3223, 0.4618, 0.766], ["O", "2i", 0.0507, 0.6825, 0.9131], ["O", "2i", 0.0748, 0.596, 0.5039], ["O", "2i", 0.1528, 0.2009, 0.3016], ["O", "2i", 0.1422, 0.1217, 0.8747], ["O", "2i", 0.1571, 0.5163, 0.2089], ["O", "2i", 0.1504, 0.9804, 0.1679], ["O", "2i", 0.204, 0.0704, 0.5904], ["O", "2i", 0.3489, 0.6446, 0.6077], ["O", "2i", 0.3738, 0.1883, 0.0047], ["O", "2i", 0.3813, 0.6418, 0.2984], ["O", "2i", 0.4214, 0.5061, 0.9097], ["O", "2i", 0.4295, 0.8395, 0.7756], ["O", "2i", 0.4882, 0.1418, 0.652]], "relaxed_in": "r²SCAN+rVV10", "starting_structure": "a measured one from the Crystallography Open Database"}, "ground_state": {"method": "r²SCAN+rVV10", "program": "our DFT code", "energy_above_hull_meV_per_atom": 41, "magnetic_order": "none"}, "run_times": {"this_property": ["Our DFT code, r²SCAN+rVV10 single point with density of states (38 atoms, 36 k-points, 336-point k-mesh for the density of states): 2.7 min on 16 vCPUs (AMD EPYC)."]}}